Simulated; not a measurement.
{"formula": "Ag3Ga2Sn", "space_group": "Cmcm", "property": "orbital make-up of the electronic states", "method": {"name": "r²SCAN, with Löwdin's projections of the states", "program": "our DFT code", "known_error": "In our tests on 61 crystals, our DFT code and VASP agreed within 0.05 eV on a centre and 1 point on a share nine times in ten, but another choice of orbitals often changes a share by 10 to 60% of itself, and typically moves a centre by 0.1 eV, or by 0.3 for an early metal's d and 0.7 for a metal's p."}, "notes": ["Our DFT code projects the states on free atoms' orbitals, made orthogonal by Löwdin's method, and our own script averages over energy, so counts and shares are approximate.", "A shell's centre is the mean energy of the middle 80% of its filled states, over all its element's atoms, and its marks are the means around their 10% and 90% points. Its count includes its share of the bonds, so a formally empty shell has one too.", "Energies are from the Fermi level, and states are counted down to −12 eV, or −17 for Ga 4s, Ga 4p, Sn 5s and Sn 5p. A shell may have gaps between its marks, so its centre is a mean and needn't be a level. Weight in a distant band can pull a mark far out, and the centre too.", "Densities of states are of both spins, and are converged to about 5%, except beside narrow peaks and in dips. Those at the Fermi level are averaged over about 0.1 eV, so beside a steep edge they take in its tail.", "The rest of the states lies in shells that aren't named, such as most elements' outer s, or in no orbital, as between the atoms. Most metals' empty p shells aren't projected on, so their neighbours' counts and shares take in part of that weight.", "These states are calculated without spin–orbit coupling, which would split Sn 5p.", "The remaining notes are on the crystal's structure and ground state.", "r²SCAN puts grey tin, the reference for Sn, about 0.1 eV per atom too far below white tin, the metal (against the real difference in Mehl et al., arXiv:2010.07168). So a metal's formation energy can be about 0.1 eV too high for each Sn atom, as our fit to measured intermetallics also finds, with a wide scatter. That changes its energy above the hull only where elemental Sn is a competing phase."], "structure": {"cell": {"a": 9.991, "b": 8.382, "c": 5.565}, "sites": [["Ag", "4a", 0, 0, 0], ["Ag", "8e", 0.3041, 0, 0], ["Ga", "8g", 0.1568, 0.2253, 0.25], ["Sn", "4c", 0, 0.7, 0.25]], "relaxed_in": "r²SCAN", "starting_structure": "a calculated one from the Alexandria database"}, "values": {"filled_shells": {"Ag 4d": {"electrons_per_atom": 9.7, "centre_eV": -5.3, "lower_mark_eV": -6.4, "upper_mark_eV": -4.1}, "Ga 4s": {"electrons_per_atom": 1.4, "centre_eV": -5.94, "lower_mark_eV": -9.0, "upper_mark_eV": -1.4}, "Ga 4p": {"electrons_per_atom": 2.2, "centre_eV": -3.36, "lower_mark_eV": -7.8, "upper_mark_eV": -0.5}, "Sn 5s": {"electrons_per_atom": 1.6, "centre_eV": -6.95, "lower_mark_eV": -9.6, "upper_mark_eV": -1.7}, "Sn 5p": {"electrons_per_atom": 2.6, "centre_eV": -3.21, "lower_mark_eV": -7.1, "upper_mark_eV": -0.6}}, "states_at_the_fermi_level_per_eV_per_atom": 0.34, "mean_states_per_eV_per_atom_in_ranges_from_the_fermi_level": {"−1.5 to 0 eV": 0.37, "−0.3 to 0 eV": 0.36, "0 to 0.3 eV": 0.3, "0 to 1.5 eV": 0.31}, "shares_at_the_fermi_level_percent": {"Ga 4p": 41, "Sn 5p": 21, "Ga 4s": 12, "Ag 4d": 9, "Sn 5s": 5, "the rest": 12}, "states_at_the_fermi_level_per_eV_per_atom_of_its_element": {"Ag 4d": 0.062, "Ga 4s": 0.12, "Ga 4p": 0.42, "Sn 5s": 0.094, "Sn 5p": 0.43}}, "ground_state": {"method": "r²SCAN", "program": "our DFT code", "energy_above_hull_meV_per_atom": 99, "magnetic_order": "none"}, "notes_on_the_results": {"notes": ["Within 1.5 eV of the Fermi level the density of states, per eV and atom and averaged over about 0.1 eV, is highest (0.41) at −0.35 eV. Within 1.5 eV of the Fermi level it is lowest (0.28) at +0.50 eV."]}, "run_times": {"this_property": ["Our DFT code, r²SCAN single point with density of states (12 atoms, 252 k-points, 1,200-point k-mesh for the density of states): 50 s on 16 vCPUs (Intel Xeon)."]}}